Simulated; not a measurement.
{"molecule": "Cu(allyl)", "what": "The cross section and rate for the ionisation of (allyl)copper by electrons, with its polarisability, in the gas", "formula": "C3H5Cu", "ligands": {"allyl": "allyl"}, "about": "Each species is calculated as one molecule in vacuum, in its lowest form found. Molecules are chosen to fill series, and some have never been made.", "series": ["The ions of M(allyl), in the gas", "The ions of CuX, in the gas"], "method": {"structure": "The lowest form found of the neutral, a singlet, from starts that the learned potential OrbMol-v2 proposed. It was relaxed in ωB97X-D3(BJ), in PySCF.", "cross_section": "The binary-encounter-Bethe (BEB) model of Kim and Rudd (Phys. Rev. A 50, 3954), a formula with no fitted constant, on the binding and kinetic energies of Hartree–Fock orbitals from PySCF 2.15.1. Those are in def2-TZVP. The level with the largest share (98%) of the orbital that ωB97X-D3(BJ)'s ion lacks is moved to ωB97M-V's vertical ionisation energy, as is any that lies above that, and the others keep Hartree–Fock's energies, which are often too deep. The rates depend strongly on those levels, so they're rougher than the peak. It's the total over all the ions that a collision gives, but leaves out excitation followed by autoionisation. Orbitals of like energies are listed together. Atoms beyond Ne have that basis uncontracted, and SBKJC core potentials, after Huo and Kim (Chem. Phys. Lett. 319, 576). Ionisation from those cores is left out.", "on_G₀W₀'s_levels": "The same sum, on ωB97X-D3(BJ)'s orbitals in that basis, with their binding energies from PySCF's G₀W₀ (density-fitted, by analytic continuation), and with no level moved. Each estimates a band of the photoelectron spectrum, without spin–orbit coupling, though beyond about 20 eV a real band often breaks up into satellites. Levels that DFT puts deeper than 40 eV only keep DFT's energies, and are marked so. A level's make-up is Löwdin's, in the free atoms' orbitals.", "dipole_and_polarisability": "ωB97M-V without its VV10 term, in PySCF, with all electrons in x2c-TZVPPall and diffuse functions. The polarisability is the electronic part alone, from the dipole in small static fields."}, "checks_against_measurements": ["On 1 measured peak cross section of a transition metal's compound, BEB on Hartree–Fock's levels is off by 0.30 Å² (2.0%), but that is too few to judge. BEB on G₀W₀'s levels is off by 9.7%.", "The rates, and the cross sections away from the peak, aren't checked.", "On 23 measured first photoelectron bands of transition metals' compounds (mostly closed shells), G₀W₀ is off by a mean of 0.25 eV (2.6%) and at most 0.7 eV, which passes the limit of 5% that was set beforehand. Their deeper levels aren't checked.", "On 16 measured polarisabilities (of hydrides, halides, three metallocenes and OsO4), ωB97M-V is off by a mean of 0.31 Å³ (3.6%), which passes the limit of 6% that was set beforehand, as do its trends. It had no case like this one, so this counts as unchecked."], "vertical_ionisation_energy_eV": {"ωB97M-V": 7.77, "PBE0-D3(BJ)": 7.7, "r²SCAN-D4": 7.71, "B2GP-PLYP-D3(BJ)": 7.87, "CCSD(T)": 7.94}, "Hartree–Fock_orbitals_[binding_eV,kinetic_eV,electrons]": [[7.4, 33.6, 2, "moved to the ionisation energy"], [10.8, 54.9, 2], [12.4, 67.5, 2], [12.8, 141.7, 2], [13.4, 212.2, 2], [13.5, 254.3, 4], [13.7, 192.3, 2], [14.3, 138.1, 2], [15.2, 51.8, 2], [16.6, 31.4, 2], [19.7, 33.1, 2], [24.0, 38.2, 2], [28.0, 39.7, 2], [92.0, 137.2, 6], [140.7, 72.1, 2], [304.5, 435.9, 6]], "BEB_cross_section_Å²": {"8 eV": 0.0518, "10 eV": 0.531, "12 eV": 1.06, "15 eV": 2.11, "20 eV": 4.09, "30 eV": 7.04, "50 eV": 9.71, "70 eV": 10.5, "100 eV": 10.5, "200 eV": 8.97, "500 eV": 5.77, "1000 eV": 3.67}, "its_peak": {"eV": 84, "Å²": 10.6}, "BEB_rate_coefficient_for_Maxwellian_electrons_m³_per_s": {"kT = 2 eV": {"value": 6e-16, "with_the_methods'_highest_and_lowest_ionisation_energies": [5.4e-16, 6.2e-16]}, "kT = 3 eV": {"value": 3.4e-15, "with_the_methods'_highest_and_lowest_ionisation_energies": [3.2e-15, 3.5e-15]}, "kT = 5 eV": {"value": 1.7e-14, "with_the_methods'_highest_and_lowest_ionisation_energies": [1.6e-14, 1.7e-14]}, "kT = 10 eV": {"value": 7.6e-14, "with_the_methods'_highest_and_lowest_ionisation_energies": [7.4e-14, 7.6e-14]}}, "on_G₀W₀'s_levels": {"G₀W₀_levels_[binding_eV,kinetic_eV,electrons,make-up]": [[7.8, 44.8, 2, "68% C 2p, 21% Cu 4s"], [9.7, 158.7, 2, "57% Cu 3d, 36% C 2p"], [10.0, 247.8, 8, "95% Cu 3d"], [11.5, 76.7, 2, "60% C 2p, 22% Cu 3d"], [12.0, 61.2, 2, "52% C 2p, 30% H 1s"], [12.9, 45.2, 2, "62% C 2p, 27% H 1s"], [14.2, 35.4, 2, "70% C 2p, 23% H 1s"], [15.4, 29.0, 2, "65% C 2p, 27% H 1s"], [18.0, 33.5, 2, "37% C 2p, 33% H 1s"], [21.1, 39.1, 2, "48% C 2s, 24% H 1s"], [24.3, 40.2, 2, "69% C 2s"], [78.6, 137.0, 6, "100% Cu 3p", "DFT's"], [122.4, 71.9, 2, "99% Cu 3s", "DFT's"], [278.9, 435.5, 6, "99% C 1s", "DFT's"]], "BEB_cross_section_Å²": {"8 eV": 0.0411, "10 eV": 0.449, "12 eV": 1.14, "15 eV": 2.54, "20 eV": 4.97, "30 eV": 8.48, "50 eV": 11.5, "70 eV": 12.3, "100 eV": 12.4, "200 eV": 10.5, "500 eV": 6.79, "1000 eV": 4.33}, "its_peak": {"eV": 84, "Å²": 12.4}, "BEB_rate_coefficient_for_Maxwellian_electrons_m³_per_s": {"kT = 2 eV": 6.3e-16, "kT = 3 eV": 3.8e-15, "kT = 5 eV": 2e-14, "kT = 10 eV": 9.1e-14}, "agreement": "Its first level, at 7.78 eV, is within 1% of ωB97M-V's vertical ionisation energy. Its peak is 18% above that on Hartree–Fock's levels, and its rate at kT = 3 eV is 13% above theirs."}, "in_ωB97M-V": {"dipole_moment_D": 2.67, "mean_polarisability_Å³": 11.3}, "atoms_in_ωB97X-D3(BJ)_Å": "Cu 0.000 0.000 0.000; C -0.381 -1.856 0.332; C 0.592 -2.710 -0.392; C 0.360 -3.384 -1.520; H -0.312 -1.984 1.415; H -1.409 -2.038 0.009; H 1.586 -2.779 0.049; H -0.611 -3.354 -2.007; H 1.132 -3.984 -1.989", "run_times": ["ωB97X-D3(BJ) relaxations of a neutral species, with its vibrations, and its single points in four functionals and with spin–orbit coupling, and its ions at that structure, its Hartree–Fock orbitals and its dipole in small fields, in PySCF (9 atoms): 585 s on 4 vCPUs (AMD EPYC).", "ωB97X-D3(BJ) single points of a neutral and its cation, with the neutral's Hartree–Fock orbitals and G0W0 levels, in PySCF (9 atoms): 68 s on 4 vCPUs (Intel Xeon)."]}